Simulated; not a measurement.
{"formula": "Ag2CuPTe4", "space_group": "I-4", "property": "relaxed structure and formation energy", "method": {"name": "r²SCAN+rVV10", "program": "dft", "known_error": "On compounds with a large volume per atom in our tests, it missed measured formation enthalpies by 0.06 eV per atom and volumes by 1.7% on average. Its competing phases and elements may have used one too. Put on one zero, their energies agreed within 0.13 meV per atom in nine of ten, but about one magnetic run in fifty ended in another state."}, "notes": ["A learned potential took the relaxation's first steps, and DFT finished it. No distortion of lower symmetry was looked for, except any that an order of spins or orbitals brings, so the crystal may be unstable against one.", "The values with spin–orbit coupling rest on a further run, with no atom moved. All the others leave it out.", "The hull is built from a list of measured and predicted phases of these elements, in the same method. Most of those were relaxed by a learned potential and then loosely by DFT, which in a few left the potential's cell as it was.", "In our tests the cohesive energies of 22 transition metals missed by 0.4 eV per atom on average, and a compound carries its elements' errors in proportion.", "A label such as Ag1 counts that element's sites, in the structure's order.", "Our list of phases has no other structure of this formula, so none was compared.", "r²SCAN+rVV10 puts Cu's and Ag's filled d levels too high, so such a compound's gap is typically 0.6 to 1.1 eV too narrow, and can close."], "caution": "Some of these results are doubtful; see the notes after them.", "values": {"formation_energy_eV_per_atom": 0.018, "energy_above_hull_meV_per_atom": 88, "cohesive_energy_eV_per_atom": 2.99, "band_gap_eV": 0.0, "states_at_fermi_level_per_eV_per_atom": 0.013, "unenhanced_sommerfeld_coefficient_mJ_per_K2_per_mol_of_atoms": 0.03, "density_g_per_cm3": 6.04, "volume_Å3_per_atom": 28.2, "magnetic_order": "none", "formation_energy_with_spin_orbit_eV_per_atom": 0.021, "band_gap_with_spin_orbit_eV": 0.0, "states_at_fermi_level_with_spin_orbit_per_eV_per_atom": 0.018, "dimensions_of_bonding": 3, "is_polar": false, "nearest_neighbours_Å": {"P–Te": 2.52, "Cu–Te": 2.53, "Ag–Te": 2.73}, "neighbours": {"Ag1": "4 Te at 2.73 Å [AgTe₄ tetrahedron, angles 105 to 118°]", "Ag2": "4 Te at 2.81 Å [AgTe₄ tetrahedron, angles 106 to 117°]", "Cu": "4 Te at 2.53 Å [CuTe₄ tetrahedron]", "P": "4 Te at 2.52 Å", "Te": "1 P at 2.52 Å, 1 Cu at 2.53 Å and 2 Ag at 2.73 and 2.81 Å"}, "lowest_mixture_of_other_formulas": [{"formula": "Ag2Te", "space_group": "P2_1/c", "share_of_atoms": 0.375, "formation_energy_eV_per_atom": -0.081, "structure_is_from": "the Materials Project"}, {"formula": "Te", "share_of_atoms": 0.312}, {"formula": "CuP2", "space_group": "P2_1/c", "share_of_atoms": 0.188, "formation_energy_eV_per_atom": -0.168, "structure_is_from": "the Materials Project"}, {"formula": "CuTe", "space_group": "Pmmn", "share_of_atoms": 0.125, "formation_energy_eV_per_atom": -0.069, "structure_is_from": "the Materials Project"}], "energy_above_that_mixture_meV_per_atom": 88}, "structure": {"cell": {"a": 6.273, "c": 11.466}, "sites": [["Ag", "2a", 0, 0, 0], ["Ag", "2c", 0, 0.5, 0.25], ["Cu", "2b", 0, 0, 0.5], ["P", "2d", 0, 0.5, 0.75], ["Te", "8g", 0.2169, 0.2558, 0.6222]], "relaxed_in": "r²SCAN+rVV10", "before_relaxation": {"source": "a calculated one from the Alexandria database", "space_group": "I-4", "cell": {"a": 6.345, "c": 11.733}, "sites": [["Ag", "2a", 0, 0, 0], ["Ag", "2c", 0, 0.5, 0.25], ["Cu", "2b", 0, 0, 0.5], ["P", "2d", 0, 0.5, 0.75], ["Te", "8g", 0.2171, 0.2558, 0.6223]]}}, "notes_on_the_results": {"notes": ["The states at the Fermi level are averaged over about 0.1 eV. The mesh of k-points doesn't resolve so few, so they and the Sommerfeld coefficient are only rough.", "The formation energy is relative to fcc Ag, fcc Cu, black P (measured enthalpies start from red P or else from white P, which lies higher) and trigonal Te.", "No lower state came from starting with parallel spins.", "Any gap is under 0.05 eV, as the valence and conduction bands touch or nearly do. They are at most 0.03 eV apart.", "With spin–orbit coupling any gap is at most 0.02 eV."]}, "run_times": {"relaxation_and_ground_state": ["The learned potential PET-MAD, first guess at the structure, which DFT may not use (8 atoms): 12 s on 4 vCPUs (AMD EPYC).", "r²SCAN+rVV10 single point, 4 runs (8 atoms): from 15 s (36 k-points, spin-polarised) to 21 s (144 k-points, spin-polarised, light settings) on 4 vCPUs (AMD EPYC), summing to 71 s.", "r²SCAN+rVV10 single point (8 atoms, 432 k-points): 9 s on 16 vCPUs (AMD EPYC).", "r²SCAN+rVV10 relaxation (8 atoms, 200 k-points, 5 steps): 13 s on 16 vCPUs (AMD EPYC).", "r²SCAN+rVV10 single point with band energies, 2 runs (8 atoms, 200 k-points): 17 s (bands at 162 k-points) and 28 s (bands at 476 k-points) on 16 vCPUs (AMD EPYC).", "r²SCAN+rVV10 single point with band energies (8 atoms, 200 k-points, bands at 8 k-points): 18 s on 4 vCPUs (AMD EPYC).", "r²SCAN+rVV10 single point with density of states (8 atoms, 75 k-points, 600-point k-mesh for the density of states): 11 s on 16 vCPUs (AMD EPYC).", "r²SCAN+rVV10+SOC single point with density of states (8 atoms, 75 k-points, 600-point k-mesh for the density of states): 65 s on 16 vCPUs (AMD EPYC).", "r²SCAN+rVV10+SOC single point with band energies (8 atoms, 75 k-points, bands at 8 k-points): 11 s on 16 vCPUs (AMD EPYC).", "Together these used 48 vCPU-minutes."]}}